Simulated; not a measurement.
{"formula": "VS2", "space_group": "Fmm2", "property": "a calculation that gave no result", "of": {"calculation": "a fit to the energies of spin orders", "settings": {"transition": "Néel"}}, "method": {"name": "a fit to the energies of spin orders, for the crystal as relaxed in r²SCAN+rVV10", "program": "The DFT code for the ground state"}, "notes": ["The remaining notes are on the crystal's structure and ground state.", "r²SCAN+rVV10 can choose the wrong magnetic order, or give one to a crystal that really has none."], "caution": "The crystal's structure or ground state is in some doubt; see the notes after the results.", "structure": {"cell": {"a": 3.181, "b": 12.305, "c": 5.487}, "sites": [["V", "4a", 0, 0, 0], ["S", "8c", 0, 0.1203, 0.3336]], "relaxed_in": "r²SCAN+rVV10", "starting_structure": "a calculated one from the Open Quantum Materials Database"}, "ground_state": {"method": "r²SCAN+rVV10", "program": "dft", "energy_above_hull_meV_per_atom": 18, "magnetic_order": "antiferromagnetic"}, "notes_on_the_results": {"notes": ["The calculation in r²SCAN+rVV10 gave no ordering temperature. The couplings were to be fitted to the energies of collinear orders. 20 runs were made, in cells of up to 12 atoms, of which 9 are left out, for moments that changed their sizes or directions. The k-meshes have 81 to 200 points. That leaves too few to fix the couplings, so there are no values. Spins that turn over or change size with their order don't follow a Heisenberg model.", "The remaining notes are on the crystal's structure and ground state.", "The crystal's relaxation moved far from the starting structure.", "Calculated moments can open a gap as narrow as this crystal's in one that is really a metal, as r²SCAN's do in TaSe₂, though a real gap may also be wider."]}, "run_times": {"this_calculation": ["r²SCAN+rVV10 single point, 12 runs (spin-polarised): from 10 s (6 atoms, 200 k-points) to 25 s (12 atoms, 96 k-points) on 4 vCPUs (AMD EPYC), summing to 3.0 min.", "r²SCAN+rVV10 single point, 14 runs (spin-polarised): from 8 s (6 atoms, 180 k-points) to 17 s (12 atoms, 96 k-points) on 16 vCPUs, summing to 2.5 min.", "Together these used 53 vCPU-minutes."]}}